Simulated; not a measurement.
{"formula": "SrPdIn", "space_group": "Pbcm", "property": "electric field gradients and quadrupole couplings", "method": {"name": "r²SCAN", "program": "our DFT code", "known_error": "In our tests on 74 crystals, 83 quadrupole couplings of various elements lay typically 10% from the measured ones, and within 25% four times in five, though small ones can be far off."}, "notes": ["The gradients are for atoms at rest. Vzz is the tensor's principal value of largest size. A coupling is the size of eQVzz/h, for the isotope's tabulated quadrupole moment Q (Stone, IAEA, INDC(NDS)-0833, 2021).", "Spin–orbit coupling is left out, which can move the gradients at and beside In. In our tests it moved some heavy elements' by next to nothing, and Bi's in Bi₂Se₃ by over half.", "The gradient at Pd is what is left of large parts that cancel. In our repeats of gradients over 0.3 × 10²¹ V/m² that passed our other checks, our DFT code's and VASP's sizes differed by over a quarter at 3 of 36 sites of Pd and 12 of 55 of Pt."], "caution": "Some of these results are doubtful; see the notes after them.", "structure": {"cell": {"a": 5.979, "b": 8.247, "c": 6.242}, "sites": [["Sr", "4d", 0.145, 0.0954, 0.25], ["Pd", "4d", 0.3636, 0.4696, 0.25], ["In", "4c", 0.6148, 0.25, 0]], "relaxed_in": "r²SCAN", "starting_structure": "a calculated one from the Alexandria database"}, "values": {"sites": {"Sr": {"Vzz_1e21_V_per_m2": -4.47, "asymmetry": 0.27, "isotope": "87Sr", "quadrupole_coupling_size_MHz": 33.0, "highest_NQR_line_MHz": 5.47}, "Pd": {"Vzz_1e21_V_per_m2": 8.68, "asymmetry": 0.19, "isotope": "105Pd", "quadrupole_coupling_size_MHz": 138, "highest_NQR_line_MHz": 41.3}, "In": {"Vzz_1e21_V_per_m2": -8.19, "asymmetry": 0.3, "Vzz_axis": "at 27° to its shortest bond (to Pd)", "isotope": "115In", "quadrupole_coupling_size_MHz": 153, "highest_NQR_line_MHz": 25.3}}}, "ground_state": {"method": "r²SCAN", "program": "our DFT code", "energy_above_hull_meV_per_atom": 41, "magnetic_order": "none"}, "notes_on_the_results": {"notes": ["By Löwdin's projections, In's p orbital along the axis of Vzz holds 0.79 electrons, and the two across it 0.73 each on average. These counts move charge from anions to cations, so they compare only between sites with like neighbours, and to about 0.03 electron. In our tests an imbalance of under 0.2 electron followed the gradient poorly.", "At Sr and Pd, a coarser mesh of k-points may change the gradient by up to a quarter, or by 0.04 × 10²¹ V/m² where it is small.", "The remaining notes are on the crystal's structure and ground state.", "The crystal lies 41 meV per atom above another structure of this formula, one from the Materials Project in space group Pnma."]}, "run_times": {"this_property": ["Our DFT code, r²SCAN single point with electric field gradients, 2 runs (12 atoms): 13 s (280 k-points) and 17 s (630 k-points) on 16 vCPUs (Intel Xeon).", "Our DFT code, r²SCAN single point (12 atoms, 280 k-points): 16 s on 16 vCPUs (Intel Xeon).", "Together these used 12 vCPU-minutes."]}}